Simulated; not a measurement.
{"formula": "BaGe2P2", "space_group": "P4_2mc", "property": "infrared spectrum", "method": {"name": "r²SCAN, from the harmonic vibrations at Γ and the Born charges", "program": "dft", "known_error": "In our tests of r²SCAN on 200 measured infrared and Raman lines of 41 crystals, half of the frequencies were within 1.6% and nine in ten within 7%, soft ones worst, but no intensity was compared with a measurement."}, "notes": ["By symmetry, the optical modes are 9B1 + 5B2, seen in Raman spectra alone; 8A1 + 15E, seen in both Raman and infrared spectra; and 5A2, seen in neither.", "Only a few kinds of bond are examined in naming a mode's motion, so it may also stretch others.", "The lines are at their harmonic, transverse frequencies. Stability away from Γ wasn't calculated. Intensities are areas, averaged over directions and for a mole of the formula as it's written. A relative one has the largest as 100, and is null where symmetry forbids the line. Brackets give the direction of the field that is absorbed. Only the main shares of the kinetic energy are given."], "structure": {"cell": {"a": 7.66, "c": 8.54}, "sites": [["Ba", "2a", 0, 0, 0], ["Ba", "2c", 0, 0.5, 0.0287], ["Ge", "4e", 0.1666, 0.5, 0.6174], ["Ge", "4e", 0.3321, 0.5, 0.369], ["P", "8f", 0.2349, 0.2503, 0.7588]], "relaxed_in": "r²SCAN", "starting_structure": "a measured one from the Crystallography Open Database"}, "values": {"infrared_active_lines": 23, "strongest_line_cm-1": 339, "its_intensity_km_per_mol": 329, "total_intensity_km_per_mol": 1758, "highest_polar_longitudinal_frequency_cm-1": 369, "lines": [{"frequency_cm-1": 49, "symmetry": "E (⊥ c)", "relative_intensity": 0, "raman_active": true, "kinetic_energy": "Ba 98%"}, {"frequency_cm-1": 57, "symmetry": "E (⊥ c)", "relative_intensity": 0, "raman_active": true, "kinetic_energy": "Ba 96%"}, {"frequency_cm-1": 58, "symmetry": "A1 (∥ c)", "relative_intensity": 0, "raman_active": true, "kinetic_energy": "Ba 99%"}, {"frequency_cm-1": 68, "symmetry": "B1", "relative_intensity": null, "raman_active": true, "kinetic_energy": "Ba 92%"}, {"frequency_cm-1": 73, "symmetry": "E (⊥ c)", "relative_intensity": 26, "raman_active": true, "kinetic_energy": "Ba 56%, Ge 38%"}, {"frequency_cm-1": 80, "symmetry": "A1 (∥ c)", "relative_intensity": 11, "raman_active": true, "kinetic_energy": "Ba 56%, Ge 39%"}, {"frequency_cm-1": 86, "symmetry": "B1", "relative_intensity": null, "raman_active": true, "kinetic_energy": "Ba 81%, Ge 16%"}, {"frequency_cm-1": 94, "symmetry": "E (⊥ c)", "relative_intensity": 0, "raman_active": true, "kinetic_energy": "Ge 77%, P 20%"}, {"frequency_cm-1": 99, "symmetry": "E (⊥ c)", "relative_intensity": 0, "raman_active": true, "kinetic_energy": "Ba 60%, Ge 28%"}, {"frequency_cm-1": 103, "symmetry": "A2", "relative_intensity": null, "raman_active": false, "kinetic_energy": "Ge 67%, P 33%"}, {"frequency_cm-1": 106, "symmetry": "E (⊥ c)", "relative_intensity": 5, "raman_active": true, "kinetic_energy": "Ge 62%, P 19%, Ba 18%"}, {"frequency_cm-1": 113, "symmetry": "B2", "relative_intensity": null, "raman_active": true, "kinetic_energy": "P 60%, Ge 40%"}, {"frequency_cm-1": 119, "symmetry": "E (⊥ c)", "relative_intensity": 20, "raman_active": true, "kinetic_energy": "Ge 64%, P 22%"}, {"frequency_cm-1": 135, "symmetry": "B2", "relative_intensity": null, "raman_active": true, "kinetic_energy": "Ge 61%, P 39%"}, {"frequency_cm-1": 138, "symmetry": "B1", "relative_intensity": null, "raman_active": true, "kinetic_energy": "Ge 71%, Ba 25%"}, {"frequency_cm-1": 154, "symmetry": "E (⊥ c)", "relative_intensity": 50, "raman_active": true, "kinetic_energy": "Ge 70%, P 24%"}, {"frequency_cm-1": 156, "symmetry": "A2", "relative_intensity": null, "raman_active": false, "kinetic_energy": "P 80%, Ge 20%"}, {"frequency_cm-1": 157, "symmetry": "B2", "relative_intensity": null, "raman_active": true, "kinetic_energy": "P 64%, Ge 36%"}, {"frequency_cm-1": 160, "symmetry": "A2", "relative_intensity": null, "raman_active": false, "kinetic_energy": "P 55%, Ge 45%"}, {"frequency_cm-1": 169, "symmetry": "E (⊥ c)", "relative_intensity": 19, "raman_active": true, "kinetic_energy": "P 79%"}, {"frequency_cm-1": 173, "symmetry": "B1", "relative_intensity": null, "raman_active": true, "kinetic_energy": "Ge 78%, P 22%"}, {"frequency_cm-1": 177, "symmetry": "A1 (∥ c)", "relative_intensity": 45, "raman_active": true, "kinetic_energy": "P 54%, Ge 42%"}, {"frequency_cm-1": 184, "symmetry": "E (⊥ c)", "relative_intensity": 0, "raman_active": true, "kinetic_energy": "P 80%, Ge 19%"}, {"frequency_cm-1": 192, "symmetry": "A1 (∥ c)", "relative_intensity": 41, "raman_active": true, "kinetic_energy": "Ge 51%, P 48%"}, {"frequency_cm-1": 197, "symmetry": "B1", "relative_intensity": null, "raman_active": true, "kinetic_energy": "Ge 89%", "motion": "stretches Ge–Ge"}, {"frequency_cm-1": 209, "symmetry": "A1 (∥ c)", "relative_intensity": 4, "raman_active": true, "kinetic_energy": "Ge 93%", "motion": "stretches Ge–Ge"}, {"frequency_cm-1": 216, "symmetry": "B1", "relative_intensity": null, "raman_active": true, "kinetic_energy": "P 90%"}, {"frequency_cm-1": 253, "symmetry": "E (⊥ c)", "relative_intensity": 0, "raman_active": true, "kinetic_energy": "Ge 83%, P 17%", "motion": "stretches Ge–Ge"}, {"frequency_cm-1": 267, "symmetry": "A1 (∥ c)", "relative_intensity": 0, "raman_active": true, "kinetic_energy": "Ge 97%", "motion": "stretches Ge–Ge"}, {"frequency_cm-1": 272, "symmetry": "B1", "relative_intensity": null, "raman_active": true, "kinetic_energy": "Ge 91%", "motion": "stretches Ge–Ge"}, {"frequency_cm-1": 320, "symmetry": "E (⊥ c)", "relative_intensity": 43, "raman_active": true, "kinetic_energy": "P 82%, Ge 18%", "motion": "stretches Ge–P"}, {"frequency_cm-1": 339, "symmetry": "B2", "relative_intensity": null, "raman_active": true, "kinetic_energy": "P 73%, Ge 27%", "motion": "stretches Ge–P"}, {"frequency_cm-1": 339, "symmetry": "A1 (∥ c)", "relative_intensity": 3, "raman_active": true, "kinetic_energy": "P 85%, Ge 15%", "motion": "stretches Ge–P"}, {"frequency_cm-1": 339, "symmetry": "E (⊥ c)", "relative_intensity": 100, "raman_active": true, "kinetic_energy": "P 69%, Ge 30%", "motion": "stretches Ge–P"}, {"frequency_cm-1": 340, "symmetry": "A2", "relative_intensity": null, "raman_active": false, "kinetic_energy": "P 63%, Ge 37%", "motion": "stretches Ge–P"}, {"frequency_cm-1": 341, "symmetry": "B1", "relative_intensity": null, "raman_active": true, "kinetic_energy": "P 79%, Ge 20%", "motion": "stretches Ge–P"}, {"frequency_cm-1": 344, "symmetry": "E (⊥ c)", "relative_intensity": 32, "raman_active": true, "kinetic_energy": "P 78%, Ge 22%", "motion": "stretches Ge–P"}, {"frequency_cm-1": 345, "symmetry": "A1 (∥ c)", "relative_intensity": 62, "raman_active": true, "kinetic_energy": "P 81%, Ge 18%", "motion": "stretches Ge–P"}, {"frequency_cm-1": 347, "symmetry": "A2", "relative_intensity": null, "raman_active": false, "kinetic_energy": "P 69%, Ge 31%", "motion": "stretches Ge–P"}, {"frequency_cm-1": 348, "symmetry": "B2", "relative_intensity": null, "raman_active": true, "kinetic_energy": "P 65%, Ge 35%", "motion": "stretches Ge–P"}, {"frequency_cm-1": 357, "symmetry": "E (⊥ c)", "relative_intensity": 70, "raman_active": true, "kinetic_energy": "P 72%, Ge 28%", "motion": "stretches Ge–P"}, {"frequency_cm-1": 361, "symmetry": "B1", "relative_intensity": null, "raman_active": true, "kinetic_energy": "P 82%, Ge 18%", "motion": "stretches Ge–P"}]}, "ground_state": {"method": "r²SCAN", "program": "dft", "energy_above_hull_meV_per_atom": 0, "magnetic_order": "none"}, "notes_on_the_results": {"notes": ["The Born charges, as means over directions and each element's atoms, are 3.16 for Ba, 1.11 for Ge and −2.69 for P. A line's dipole needn't follow from the mean Born charges, since their principal values run from 1.96 to 3.72 for Ba, from 0.30 to 2.13 for Ge and from −3.17 to −2.12 for P.", "The remaining notes are on the crystal's structure and ground state.", "At its size, the gap in r²SCAN is typically 20 to 40% too narrow, by our tests, and can be under half the real one."]}, "run_times": {"this_property": ["r²SCAN DFPT Γ-point phonons, permittivity and Born charges with their ground state (20 atoms, 48 k-points, 192-point k-mesh for the density and further k-points of its own for the field's response): 12 min on 4 vCPUs (Intel Xeon 6975P-C)."]}}